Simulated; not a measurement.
{"formula": "Ti8FeZn3", "space_group": "P4/mmm", "property": "electric field gradients and quadrupole couplings", "method": {"name": "r²SCAN", "program": "dft", "known_error": "In our tests on 74 crystals, 83 quadrupole couplings of various elements lay typically 10% from the measured ones, and within 25% four times in five, though small ones can be far off."}, "notes": ["The gradients are for atoms at rest. Vzz is the tensor's principal value of largest size. A coupling is the size of eQVzz/h, for the isotope's tabulated quadrupole moment Q (Stone, IAEA, INDC(NDS)-0833, 2021). A site's number counts its element's sites in the structure's order.", "The remaining notes are on the crystal's structure and ground state.", "r²SCAN puts the magnetic metals Cr, Fe and Co too low in energy beside many of their compounds, so one that has been made can seem unstable, most of all where that element is among its competing phases."], "caution": "Some of these results are doubtful; see the notes after them.", "values": {"sites": {"Ti1": {"Vzz_1e21_V_per_m2": 1.37, "asymmetry": 0.0, "isotope": "49Ti", "quadrupole_coupling_size_MHz": 8.18, "highest_NQR_line_MHz": 1.75}, "Ti2": {"Vzz_1e21_V_per_m2": 0.62, "asymmetry": 0.0, "isotope": "49Ti", "quadrupole_coupling_size_MHz": 3.68, "highest_NQR_line_MHz": 0.789}, "Ti3": {"Vzz_1e21_V_per_m2": 0.43, "asymmetry": 0.0, "isotope": "49Ti", "quadrupole_coupling_size_MHz": 2.56, "highest_NQR_line_MHz": 0.549}, "Ti4": {"Vzz_1e21_V_per_m2": 0.67, "asymmetry": 0.0, "isotope": "49Ti", "quadrupole_coupling_size_MHz": 4.02, "highest_NQR_line_MHz": 0.861}, "Fe": {"Vzz_1e21_V_per_m2": -0.31, "asymmetry": 0.0}, "Zn1": {"Vzz_1e21_V_per_m2": -1.23, "asymmetry": 0.0, "Vzz_axis": "along c", "isotope": "67Zn", "quadrupole_coupling_size_MHz": 3.61, "highest_NQR_line_MHz": 1.08}, "Zn2": {"Vzz_1e21_V_per_m2": -1.64, "asymmetry": 0.0, "Vzz_axis": "along c", "isotope": "67Zn", "quadrupole_coupling_size_MHz": 4.83, "highest_NQR_line_MHz": 1.45}}}, "structure": {"cell": {"a": 2.984, "c": 20.972}, "sites": [["Ti", "2g", 0, 0, 0.1585], ["Ti", "2g", 0, 0, 0.3272], ["Ti", "2h", 0.5, 0.5, 0.0696], ["Ti", "2h", 0.5, 0.5, 0.4161], ["Fe", "1a", 0, 0, 0], ["Zn", "1b", 0, 0, 0.5], ["Zn", "2h", 0.5, 0.5, 0.2428]], "relaxed_in": "r²SCAN", "starting_structure": "a guess, made by putting other elements into another crystal's structure, and relaxing or resizing it with learned potentials"}, "ground_state": {"method": "r²SCAN", "program": "dft", "energy_above_hull_meV_per_atom": 11, "magnetic_order": "none"}, "notes_on_the_results": {"notes": ["At Ti1, Ti2, Ti3, Ti4 and Fe, a coarser mesh of k-points may change the gradient by up to a quarter, or by 0.04 × 10²¹ V/m² where it is small."]}, "run_times": {"this_property": ["r²SCAN single point with electric field gradients (12 atoms, 968 k-points): 22 s on 16 vCPUs (AMD EPYC).", "r²SCAN single point with electric field gradients (12 atoms, 576 k-points): 35 s on 4 vCPUs (AMD EPYC).", "Together these used 8.2 vCPU-minutes."]}}